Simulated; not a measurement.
{"formula": "La9In3C2", "space_group": "P-3m1", "property": "plasma frequency and Fermi velocity", "method": {"name": "r²SCAN", "program": "The DFT code and BoltzTraP2 26.3.1", "known_error": "In our tests on 28 metals, its plasma frequencies missed the measured ones by 13% in the median and were mostly too high, most of all in the magnets Fe and FeSn, at 1.7 and 2.6 times the measured."}, "notes": ["BoltzTraP2 interpolated the bands from 394 irreducible k-points. The sums over the Fermi surface are at 300 K, without spin–orbit coupling. The plasma frequency is Drude's, unscreened. All electrons are taken to have one mean free path λ, which isn't calculated. Correlations that make electrons heavier are left out.", "These are the figures of the magnetic order that is given, and can change much with that order.", "The remaining notes are on the crystal's structure and ground state.", "r²SCAN can give a metal moments that are too large, or that the real one lacks, and can choose the wrong order."], "caution": "The crystal's structure or ground state is in some doubt; see the notes after the results.", "values": {"plasma_frequency_eV": 2.12, "rms_fermi_velocity_1e5_m_per_s": 3.12, "resistivity_times_mean_free_path_1e-16_ohm_m2": 36.7, "lowest_plasma_frequency_eV": 1.93, "highest_plasma_frequency_eV": 2.21, "resistivity_times_mean_free_path_along_best_axis_1e-16_ohm_m2": 33.8, "resistivity_times_mean_free_path_along_worst_axis_1e-16_ohm_m2": 44.6, "spin_polarisation_of_current_percent": -4}, "structure": {"cell": {"a": 7.339, "c": 9.027}, "sites": [["La", "3e", 0.5, 0, 0], ["La", "6i", 0.1707, 0.8293, 0.329], ["In", "1a", 0, 0, 0], ["In", "2d", "1/3", "2/3", 0.6665], ["C", "2d", "1/3", "2/3", 0.1808]], "relaxed_in": "r²SCAN", "starting_structure": "a calculated one from the Alexandria database"}, "ground_state": {"method": "r²SCAN", "program": "dft", "energy_above_hull_meV_per_atom": 0, "magnetic_order": "ferromagnetic", "kind_of_order_is_decided_in_this_method": false}, "notes_on_the_results": {"notes": ["The plasma frequency is 2.21 eV in the ab plane and 1.93 along c, with a root mean square of 2.12.", "The resistivity times λ is 33.8 × 10⁻¹⁶ Ω m² in the ab plane and 44.6 along c, with a harmonic mean of 36.7.", "The mean plasma frequency is 1.47 eV for the majority spin and 1.53 eV for the minority spin, which add in squares. In these sums the two spins have 0.28 and 0.25 states per eV and atom, with root-mean-square velocities of 2.98 and 3.27 × 10⁵ m/s. With one relaxation time, the current's spin polarisation is 4%, in favour of the minority spin.", "The remaining notes are on the crystal's structure and ground state.", "The magnetic order is undecided, since a rougher run with opposed spins, which are slight within the atomic spheres, ended near or below parallel spins and wasn't followed up."]}, "run_times": {"this_property": ["r²SCAN single point with band energies, 7 runs (14 atoms, 288 k-points, spin-polarised): from 46 s (bands at 31 k-points) to 1.8 min (bands at 320 k-points) on 16 vCPUs (AMD EPYC), summing to 9.2 min.", "BoltzTraP2, band interpolation and Boltzmann transport, 4 runs (14 atoms, 18 bands): from 3 s (31 irreducible k-points) to 5 s (394 irreducible k-points) on 4 vCPUs (Intel Xeon), summing to 16 s.", "Together these used 2.5 vCPU-hours."]}}